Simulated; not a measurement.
{"material": "amorphous SiO₂/largely crystalline HfO₂ with an oxide layer of 50% Sm and 50% Ti", "family": "dipole layers between amorphous silica and largely crystalline hafnia", "design": {"dopant": "Ti", "codopant": "Sm", "share": 50}, "added_cations_1e14_per_cm2": {"Sm": 3.63, "Ti": 3.63}, "method": "Learned potentials made this structure. NEP89 quenched the two films, and PET-MAD relaxed them, and then, with every mass set to 25 u, melted the middle of the stack at 5000 K, held it at 3200 K for 4.5 ps, cooled it to 1400 K in 9 ps and then to 100 K, and relaxed it. r²SCAN in our DFT code at 500 eV (PAW, Γ point, dipole correction) then relaxed it for up to 12 steps, towards 0.12 eV/Å. Atoms tagged 0 stayed where the potentials put them, and those tagged 2 moved as one body. The undoped stacks' and crystalline oxides' values were calculated beforehand in our DFT code, with the same PAW files. A threshold shift is the vacuum step of a blank, which is the same stack with a layer of HfO₂, less this stack's. The learned potential is poor for open 4f shells, so it melted Y in place of Sm, and only the DFT relaxation tells the two apart. There Sm is trivalent, with its 4f electrons held in the core, so their levels are left out of the gap.", "check_against_measurements": "This method missed its check: for six elements, differences between mean shifts were 0.32 V off, where 0.25 was allowed and predicting no change gives 0.44. That supports a large change's direction, and not its size. The other quantities are unchecked. No measured shift was compared for Sm. Measured with Ti alone, in other stacks: about +0.25 V for 1 nm of its oxide (Maeng et al., Applied Physics Letters 96, 082905, 2010).", "limits": "There is no silicon channel, gate metal or fixed charge, and the layer was put at the interface by hand. The potentials have no explicit long-range electrostatics. PET-MAD's energies favour large dipoles more than r²SCAN's do, so it probably exaggerates differences between layers. The slab's free faces can set its gap. The melt's height is fixed by an assumed volume for each oxide, which the added thickness mostly repeats.", "note": "This is one small glass. Its step scatters from glass to glass by 0.6 to 1.2 V, depending on the layer, so only the mean of many is a prediction. A state's shares are as our DFT code divides it among the atoms, and another division would give other shares.", "caution": "Some of these results are doubtful; see the notes after them.", "zero_of_the_shifts": "The blank only adds HfO₂ to HfO₂, which should shift nothing, yet its vacuum step lies 0.26 ± 0.05 V from that of the stack with no layer, for an unknown cause. So the zero of these shifts is unsure by about that much, and those from the blank were mostly more negative than the measured ones. This layer's mean shift is negative from the blank and positive from the stack with no layer, so the calculation doesn't show which way it moves a threshold.", "threshold_shift_of_all_cells_V": {"mean": -0.202, "standard_error": 0.065, "cells": 126, "mean_from_the_stack_with_no_layer": 0.062}, "r2SCAN": {"vacuum_step_hafnia_less_silica_eV": -1.363, "slab_gap_eV": 3.301, "highest_filled_state_shares": {"Si": 0.0, "O": 0.95, "Hf": 0.05, "Sm": 0.0, "Ti": 0.0}, "lowest_empty_state_shares": {"Si": 0.0, "O": 0.22, "Hf": 0.06, "Sm": 0.02, "Ti": 0.7}, "threshold_shift_V": -0.478, "largest_force_left_eV_per_angstrom": 0.154, "dopants": {"Sm": {"effective_coordination_number": 5.76, "oxygen_bond_angstrom": 2.346, "share_of_its_oxygens_on_Si": 0.45, "share_of_its_oxygens_on_Hf": 0.5}, "Ti": {"effective_coordination_number": 4.82, "oxygen_bond_angstrom": 1.899, "share_of_its_oxygens_on_Si": 0.26, "share_of_its_oxygens_on_Hf": 0.68}}, "Si_O_Si_bridges": 41, "oxygens_on_one_Si": 13, "O_O_bonds": 0}, "structure_from_the_learned_potentials": {"cell_angstrom": [10.5, 10.5, 29.0], "elements": "Si O O O O Si Si O O O Si O Si O O Si Si O Si Si O O O O O O O Si O O Si O O O O O O O Si O Si Si O O Si O Si O O O O Si O O O O Si O O O Si O O Si O O Si O O Si Si Si O O O O Hf O O Hf Hf O O O O O Hf O O O O O Hf O O O Hf O O O O O O Hf O O Hf Hf Hf O O O O O Hf O O Hf Hf Hf O O Hf O O Hf O O O O Hf Hf O O Hf O Hf O Hf Hf O Hf Hf O Sm O O Ti Sm O O O O O O O O Ti O Sm O Sm O Ti O Ti", "tags": "1111101001001000110101010100110100111100100110101001001000011110010110111121112112111211121211222122111121221212211111122222212121221122221222221111111111111111111111", "positions_angstrom": [[8.217, 3.547, 15.084], [7.562, 9.468, 12.264], [1.722, 8.37, 11.268], [10.065, 9.921, 11.535], [6.555, 5.813, 11.097], [1.683, 9.349, 5.812], [9.089, 7.078, 9.411], [3.358, 4.165, 8.408], [4.925, 0.256, 5.57], [8.518, 8.515, 9.898], [9.61, 0.079, 5.996], [5.833, 0.377, 8.036], [3.135, 1.68, 11.283], [0.012, 7.313, 8.688], [5.95, 8.423, 5.24], [5.747, 9.278, 8.306], [8.023, 2.074, 9.914], [2.552, 3.157, 11.667], [7.364, 8.308, 6.084], [6.463, 4.211, 11.446], [2.105, 6.207, 7.656], [0.238, 4.218, 12.285], [8.967, 1.576, 5.818], [8.034, 4.441, 12.23], [4.511, 8.769, 7.361], [5.518, 8.957, 9.826], [7.072, 8.589, 7.668], [4.584, 9.181, 5.767], [9.214, 2.522, 10.988], [9.053, 2.874, 13.836], [1.116, 0.447, 8.117], [4.49, 1.146, 11.91], [8.209, 4.13, 6.509], [3.106, 8.949, 5.089], [8.004, 6.959, 13.218], [2.278, 5.89, 12.187], [5.292, 3.906, 12.452], [3.966, 7.968, 12.43], [8.014, 2.541, 6.74], [8.266, 6.064, 8.409], [8.539, 9.71, 11.002], [0.682, 6.831, 7.284], [0.907, 7.991, 6.206], [7.85, 0.511, 10.269], [5.164, 0.588, 15.018], [1.533, 2.036, 8.102], [9.371, 3.412, 12.333], [8.243, 2.182, 8.312], [1.49, 4.869, 9.963], [2.145, 10.183, 7.124], [6.48, 2.259, 6.333], [1.126, 9.867, 11.061], [10.131, 0.107, 7.554], [10.202, 5.732, 6.628], [8.528, 5.142, 15.416], [7.892, 6.78, 5.915], [8.597, 5.654, 6.859], [3.987, 2.076, 7.142], [8.492, 9.428, 5.677], [9.195, 6.301, 10.843], [1.671, 4.512, 11.55], [3.397, 6.603, 9.972], [6.774, 3.074, 10.34], [5.31, 1.259, 6.774], [0.48, 10.253, 5.118], [3.455, 1.796, 9.692], [3.064, 2.584, 8.34], [1.18, 10.201, 9.505], [1.82, 10.468, 15.111], [2.675, 5.5, 8.975], [2.889, 7.22, 11.446], [7.98, 6.148, 11.892], [1.517, 3.327, 19.057], [2.822, 4.047, 14.108], [2.088, 9.148, 22.097], [5.796, 7.829, 18.848], [0.166, 9.949, 16.167], [7.866, 6.953, 17.118], [9.086, 9.148, 22.096], [9.852, 6.322, 16.598], [1.991, 6.259, 19.489], [3.838, 8.822, 23.91], [7.351, 5.243, 20.181], [2.543, 8.083, 19.48], [0.385, 10.329, 20.216], [2.084, 1.176, 21.896], [6.449, 5.702, 15.942], [3.786, 5.232, 20.175], [2.905, 5.363, 17.863], [5.587, 3.897, 22.096], [7.209, 10.46, 20.259], [9.088, 3.9, 22.099], [3.4, 3.374, 18.564], [0.253, 6.859, 18.323], [3.837, 1.129, 23.85], [0.336, 6.382, 23.86], [3.839, 10.261, 22.379], [9.126, 4.844, 18.164], [7.338, 6.38, 23.855], [2.088, 3.9, 22.094], [0.361, 5.382, 20.355], [5.882, 7.4, 15.154], [6.864, 1.306, 18.176], [5.443, 0.987, 19.691], [0.34, 3.57, 23.909], [5.266, 2.957, 19.491], [5.587, 7.676, 23.486], [0.336, 10.263, 22.38], [2.546, 5.099, 15.831], [7.336, 3.57, 23.911], [3.448, 1.229, 18.514], [0.336, 8.824, 23.909], [9.085, 1.176, 21.899], [4.598, 5.024, 15.476], [2.252, 10.028, 19.448], [5.952, 5.12, 17.868], [1.779, 9.952, 17.54], [9.074, 0.492, 19.666], [5.56, 6.073, 19.665], [9.086, 7.676, 23.486], [9.088, 6.428, 21.902], [3.839, 6.38, 23.858], [5.587, 2.425, 23.485], [5.585, 1.175, 21.899], [0.337, 1.13, 23.852], [9.209, 6.25, 19.706], [7.335, 8.822, 23.91], [6.58, 1.238, 15.382], [5.585, 6.423, 21.902], [8.542, 8.126, 19.47], [9.087, 2.425, 23.485], [2.086, 7.677, 23.49], [5.492, 9.848, 14.007], [4.059, 10.184, 20.327], [0.338, 5.015, 22.387], [5.588, 9.147, 22.094], [3.838, 5.014, 22.384], [7.338, 1.129, 23.856], [0.07, 3.187, 17.739], [7.338, 5.012, 22.384], [2.086, 6.428, 21.905], [2.087, 2.425, 23.482], [7.338, 10.263, 22.382], [3.837, 3.571, 23.91], [3.882, 8.333, 14.789], [9.943, 8.101, 15.667], [8.533, 2.732, 16.478], [7.363, 8.406, 18.113], [7.678, 8.767, 14.441], [9.0, 0.09, 15.195], [2.383, 6.979, 15.416], [4.24, 1.831, 14.562], [7.019, 9.5, 16.645], [3.006, 2.942, 16.663], [9.239, 10.288, 17.792], [0.688, 1.577, 16.769], [1.986, 0.567, 11.721], [4.517, 3.613, 14.145], [6.62, 3.821, 14.879], [7.353, 3.459, 18.531], [9.263, 2.368, 19.144], [5.35, 9.728, 11.751], [4.231, 10.351, 16.144], [7.843, 0.691, 16.57], [0.571, 4.686, 16.334], [2.603, 0.988, 16.484]]}, "structure_after_r2SCAN": {"cell_angstrom": [10.5, 10.5, 29.0], "elements": "Si O O O O Si Si O O O Si O Si O O Si Si O Si Si O O O O O O O Si O O Si O O O O O O O Si O Si Si O O Si O Si O O O O Si O O O O Si O O O Si O O Si O O Si O O Si Si Si O O O O Hf O O Hf Hf O O O O O Hf O O O O O Hf O O O Hf O O O O O O Hf O O Hf Hf Hf O O O O O Hf O O Hf Hf Hf O O Hf O O Hf O O O O Hf Hf O O Hf O Hf O Hf Hf O Hf Hf O Sm O O Ti Sm O O O O O O O O Ti O Sm O Sm O Ti O Ti", "tags": "1111101001001000110101010100110100111100100110101001001000011110010110111121112112111211121211222122111121221212211111122222212121221122221222221111111111111111111111", "positions_angstrom": [[8.693, 2.703, 15.127], [7.654, 9.356, 12.326], [1.874, 8.4, 11.265], [10.154, 9.815, 11.558], [6.86, 5.551, 11.175], [1.683, 9.349, 5.812], [9.151, 6.94, 9.443], [3.358, 4.165, 8.408], [4.925, 0.256, 5.57], [8.532, 8.274, 10.081], [9.61, 0.079, 5.996], [5.833, 0.377, 8.036], [3.2, 1.709, 11.285], [0.012, 7.313, 8.688], [5.95, 8.423, 5.24], [5.747, 9.278, 8.306], [8.145, 1.892, 9.89], [2.703, 3.224, 11.618], [7.364, 8.308, 6.084], [6.69, 3.968, 11.554], [2.105, 6.207, 7.656], [0.358, 4.011, 12.297], [8.967, 1.576, 5.818], [8.282, 4.091, 12.307], [4.511, 8.769, 7.361], [5.519, 8.973, 9.84], [7.072, 8.589, 7.668], [4.584, 9.181, 5.767], [9.424, 2.301, 10.872], [9.41, 2.245, 13.707], [1.116, 0.447, 8.117], [4.54, 1.216, 11.986], [8.209, 4.13, 6.509], [3.106, 8.949, 5.089], [8.585, 6.598, 13.161], [2.232, 5.857, 12.202], [5.574, 3.74, 12.618], [4.052, 7.721, 12.456], [8.014, 2.541, 6.74], [8.266, 6.064, 8.409], [8.62, 9.564, 11.059], [0.682, 6.831, 7.284], [0.907, 7.991, 6.206], [7.985, 0.322, 10.209], [5.69, -0.221, 15.192], [1.533, 2.036, 8.102], [9.602, 3.037, 12.304], [8.243, 2.182, 8.312], [1.48, 4.86, 9.942], [2.145, 10.183, 7.124], [6.48, 2.259, 6.333], [1.202, 9.865, 11.06], [10.131, 0.107, 7.554], [10.202, 5.732, 6.628], [9.024, 4.281, 15.511], [7.892, 6.78, 5.915], [8.597, 5.654, 6.859], [3.987, 2.076, 7.142], [8.492, 9.428, 5.677], [9.445, 5.957, 10.713], [1.706, 4.477, 11.512], [3.419, 6.554, 9.985], [6.907, 2.823, 10.45], [5.31, 1.259, 6.774], [0.48, 10.253, 5.118], [3.486, 1.779, 9.684], [3.064, 2.584, 8.34], [1.192, 10.199, 9.504], [2.496, 9.247, 15.346], [2.675, 5.5, 8.975], [2.92, 7.151, 11.454], [8.35, 5.781, 11.868], [2.048, 2.308, 19.188], [3.252, 3.104, 14.238], [2.748, 8.06, 22.245], [6.495, 6.902, 19.07], [0.757, 8.892, 16.321], [8.455, 5.955, 17.32], [9.746, 8.06, 22.244], [10.445, 5.32, 16.73], [2.596, 5.204, 19.649], [4.498, 7.733, 24.058], [7.949, 4.235, 20.311], [3.231, 7.003, 19.62], [1.015, 9.236, 20.396], [2.744, 0.087, 22.044], [6.924, 4.862, 16.042], [4.429, 4.18, 20.31], [3.449, 4.296, 18.027], [6.247, 2.808, 22.244], [7.864, 9.446, 20.39], [9.748, 2.811, 22.247], [3.954, 2.365, 18.77], [0.88, 5.798, 18.482], [4.497, 0.04, 23.998], [0.996, 5.293, 24.008], [4.499, 9.172, 22.527], [9.741, 3.817, 18.306], [7.997, 5.291, 24.003], [2.748, 2.811, 22.242], [0.976, 4.329, 20.516], [6.34, 6.528, 15.247], [7.384, 0.284, 18.249], [6.09, -0.082, 19.859], [1.0, 2.482, 24.057], [5.808, 1.863, 19.642], [6.247, 6.587, 23.634], [0.996, 9.174, 22.528], [3.061, 4.1, 16.002], [7.996, 2.482, 24.059], [3.864, 0.193, 18.764], [0.996, 7.735, 24.057], [9.745, 0.088, 22.047], [5.078, 4.116, 15.589], [2.877, 8.937, 19.673], [6.458, 4.234, 17.996], [2.282, 8.919, 17.808], [9.737, -0.567, 19.836], [6.18, 5.137, 19.82], [9.746, 6.588, 23.634], [9.748, 5.339, 22.05], [4.498, 5.291, 24.006], [6.246, 1.336, 23.633], [6.245, 0.086, 22.047], [0.997, 0.041, 24.0], [9.835, 5.218, 19.85], [7.995, 7.733, 24.058], [7.254, 0.102, 15.38], [6.245, 5.334, 22.05], [9.254, 7.125, 19.635], [9.747, 1.336, 23.633], [2.746, 6.588, 23.637], [5.717, 9.047, 14.121], [4.73, 9.106, 20.466], [0.998, 3.926, 22.534], [6.248, 8.058, 22.242], [4.498, 3.925, 22.532], [7.998, 0.04, 24.004], [0.631, 2.174, 17.849], [7.998, 3.923, 22.532], [2.746, 5.339, 22.053], [2.747, 1.336, 23.63], [7.998, 9.174, 22.53], [4.497, 2.482, 24.057], [4.07, 7.538, 14.854], [10.585, 7.094, 15.889], [9.072, 1.799, 16.458], [8.057, 7.444, 18.275], [7.926, 8.233, 14.45], [9.647, -0.85, 15.373], [2.739, 5.94, 15.619], [4.98, 1.05, 14.583], [7.612, 8.532, 16.821], [3.637, 1.874, 16.868], [9.786, 9.23, 17.954], [1.268, 0.548, 16.886], [2.027, 0.606, 11.707], [4.974, 2.828, 14.152], [7.097, 2.949, 14.979], [7.874, 2.49, 18.575], [9.823, 1.273, 19.184], [5.373, 9.645, 11.878], [4.842, 9.668, 16.429], [8.462, -0.286, 16.742], [1.096, 3.628, 16.439], [3.155, -0.017, 16.877]]}, "notes_on_the_results": {"known_limit": "Where our DFT code holds a lanthanide's 4f shell in the core, it uses pslibrary's PAW files with an added f projector. That projector was set by agreement with VASP, so a repeat in VASP isn't wholly independent. "}, "run_times": ["melt and quench of 2 cells with the learned potential PET-MAD, 64 runs (166 atoms): 2,433 to 7,972 s each on 4 vCPUs (AMD EPYC, Intel Xeon).", "r²SCAN relaxation in our DFT code, 128 runs (166 atoms): 126 to 1,040 s each on 16 vCPUs (AMD EPYC, Intel Xeon).", "HSE06 single point in our DFT code, 4 runs (166 atoms): 474 to 921 s each on 16 vCPUs (AMD EPYC)."]}